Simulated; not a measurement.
{"reaction": "[TeOF(OH)₄]⁻ + 2 H⁺ + 2 e⁻ ⇌ [TeOF(OH)₂]⁻ + 2 H₂O", "what": "Reduction of Te(VI) with 1 × fluoride, at a net charge of −1, to Te(IV), with a proton for each electron", "ligand": {"name": "fluoride", "as_a_neutral_molecule": "HF", "SMILES_without_its_movable_protons,_and_with_its_donors_numbered": "[F-:1]"}, "about": "An equilibrium in water at 25 °C and infinite dilution, of the sort that decides what wet etches, cleans and polishes dissolve and keep in solution. A complex here has one central atom, and is given in its lowest form found, with whatever number of bound waters that has. Ions and ligands are crossed to fill series, so many of these species would really precipitate, polymerise or react further, or form too slowly to be seen, and none of that is considered.", "series": ["Reduction of M(VI) with 1 × fluoride, at a net charge of −1, to M(IV), with a proton for each electron", "Reduction of Te(VI) with 1 × L, at a net charge of −1, to Te(IV), with a proton for each electron", "Reduction of Te(VI) with n × fluoride, at a net charge of −1, to Te(IV), with a proton for each electron", "Reduction of Te(VI) with 1 × fluoride, at a net charge of q, to Te(IV), with a proton for each electron"], "method": {"solvent": "There are two models of the water, both inside a continuum. The fuller one gives each solute 12 explicit outer waters, beyond any that are bound to its centre. The other has no outer waters. The continuum has no hydrogen bonds, and hydrates small or highly charged ions too weakly, so without outer waters a reaction that neutralises charge is often too favourable by many powers of ten.", "structures": "The learned potential OrbMol-v2, with a cheap continuum and corrections from DFT, searched the number of bound waters, the donors, the protons' places, the shape and the conformation. The lowest forms were then relaxed in B3LYP-D4 by PySCF, in C-PCM water with SMD's radii, with def2-SVP on H to F, def2-TZVP on heavier atoms (less the main groups' f functions), and diffuse functions on N, chalcogens and halogens. They were ranked by their free energy in ωB97M-V, the main method, less 8 kJ/mol for each bound water, which is our estimate of its gain from outer waters. The lowest was given outer waters, as were any close second and any likely form with one or two more bound waters, which may last only among outer ones. The lowest of those was then taken, by that method and the potential's vibrations, or by DFT's own where those were in doubt. It's used in every method. The model with no outer waters uses the form from which that cluster was begun, which needn't be its own lowest. Except under its clusters, a species is described below as it is with no outer waters.", "outer_waters": "The learned potential searched about 250 arrangements of the outer waters on that form, and B3LYP-D4 relaxed the whole of the likeliest cluster in which the solute keeps its protons and ligands. Its vibrations are from one-sided differences of DFT's forces, less the potential's estimate of their anharmonic error. A solute X has the chemical potential of X(H₂O)₁₂, less that of (H₂O)₁₂ at a twelfth of the liquid's concentration. One minimum so stands for the liquid's many arrangements. Bound waters may come off as it relaxes, which leaves more than 12 outer ones, and those further ones are subtracted at water's own chemical potential. The solute's conformation isn't searched again among the waters, so it may keep an inner hydrogen bond that they would really open. A free ligand, or an ion with only water's ligands, usually has the mean of two or three independent searches. Any CCSD(T) value with outer waters is ωB97M-V's, plus what CCSD(T) changes in the reaction without them, in which each proton is for this counted as H₃O⁺ less H₂O. There is none if a species has another form among the waters.", "free_energies": "All methods share the terms for nuclear motion: a rigid rotor with B3LYP-D4's unscaled harmonic vibrations, from differences of its forces, with Grimme's free-rotor entropy for modes under about 100 cm⁻¹. Small imaginary wavenumbers, which waters' nearly free turns often give, count as real. The terms include the spin's multiplicity and the symmetry number, which for a complex and its clusters is that of its donors on the nearest ideal polyhedron, halved if it's chiral and its ligand isn't. A linear complex has the whole molecule's, if that is larger. Other forms, conformers and orbital degeneracy aren't counted. Solutes are at 1 mol/L, and water is the pure liquid.", "energies": "Final energies are single points by PySCF, in the def2-TZVPD basis with density fitting, in SMD's continuum of water at 25 °C, with SMD18's radii for Br and I and at least 2 Å for each metal. Elements past Kr have def2's scalar-relativistic core potentials, and there is no other relativity, no spin–orbit coupling and no counterpoise correction. The second continuum is C-PCM, with 1.2 times the van der Waals radii (1.32 Å for H, and at least 2.4 Å for metals) and no surface tensions. The values in a vacuum are on the same structures. There most ions with two or more negative charges don't bind their last electrons, which only the basis holds in. CCSD(T) is a composite estimate of its basis limit in a vacuum, with ωB97M-V's solvation energy added: Hartree–Fock in quadruple zeta, MP2's correlation extrapolated from triple and quadruple zeta (both by PySCF), and Psi4's DLPNO-CCSD(T) less its local MP2 in triple zeta, with its normal cut-offs, but for a tight one on pairs and looser ones on triples. The bases are jun-cc-pV(n+d)Z for H, B to F and Al to Cl, cc-pwCVnZ for the d block, and aug-cc-pwCVnZ less its highest diffuse shell for the heavier p block, with core potentials from Cu on. The d block's outer cores and the heavier p block's d shells are correlated, and other cores are frozen. On 14 small reactions of ours, the local approximation was 0.014 eV (0.6% of their mean size) from canonical CCSD(T) on average, and at most 0.04 eV (3%), and bound every complex a little too weakly.", "water": "With outer waters, a water molecule's chemical potential is the step from (H₂O)₁₂ to (H₂O)₁₃, by the means of about 16 searches of each. Without them, it's that of one molecule in the continuum, at 55.34 mol/L.", "electrons": "The electron is at the standard hydrogen electrode, with H₂ gas at 1 bar calculated in the same method.", "properties": "Charges, spins and Wiberg's bond orders are of ωB97M-V's orbitals in SMD, in intrinsic atomic orbitals that are built on the free atoms' Hartree–Fock orbitals. The frontier levels are that calculation's too, where the lowest empty one is often a diffuse state, and the dipole is about the centre of mass.", "tests": "Of 464 species that were searched again with twice the starts, 13 came out over 14 kJ/mol lower with outer waters, which is 2.5 powers of ten in a constant, and 13 as much higher. The largest fall was 25 kJ/mol. Of 925 searches of outer waters on ions that had several, 1 ended over 25 kJ/mol above their middle one, or the lower of two. Such a stray is left out, but wouldn't be noticed in a complex with a ligand, which nearly always has only one. In 189 reactions with no outer waters, ωB97M-V/def2-QZVPPD was 2.9 kJ/mol from the main method on average (4.2% of their free energies' mean size). In 189 reactions with no outer waters, ωB97M-V by Psi4 was 0.9 kJ/mol from the main method on average (1.3% of their free energies' mean size).", "runs": "The runs below include those on rival forms, whose warnings needn't apply to the forms that are used."}, "results": [{"model": "with 12 outer waters", "equation": "[TeOF(OH)₄]⁻ + 2 H⁺ + 2 e⁻ ⇌ [TeOF(OH)₂]⁻ + 2 H₂O", "known_error": "Against 76 potentials that were measured, or follow from measured constants, ωB97M-V's values with 12 outer waters were 0.20 V off on average (34% of their mean size), with a mean error of +0.12. The other methods' average misses were: PBE0-D3(BJ) 0.19, r²SCAN-D4 0.31, CCSD(T) 0.08 (on 12). Between like-charged cases that differ only in the ion or the ligand, the 104 changes were off by 35% of their measured mean size, and 96% of the 83 of 0.2 V or more had the right sign. Within one oxidation state, the 46 changes were off by 14% of their measured mean size, and 100% of the 35 of 0.2 V or more had the right sign. The check of ωB97M-V, whose marks were 0.3 V, 50% and 85%, was passed. For the 6 with this case's charges, the mean error was +0.17, with a standard deviation of 0.39. Too few have this ion or this ligand to give an error for those.", "scatter": "Independent searches of one solute's outer waters scatter by about 6 kJ/mol, which here is a standard deviation of about 0.04 in the value.", "standard potential against the hydrogen electrode, in V": {"ωB97M-V": 1.01, "PBE0-D3(BJ)": 1.04, "r²SCAN-D4": 0.9, "CCSD(T)": 1.0}, "agreement": "The 4 methods agree in sign, and span 0.14, or 14% of ωB97M-V's value. They share the structures and the model of the water, whose errors aren't in that spread."}, {"model": "with no outer waters", "equation": "[TeOF(OH)₄]⁻ + 2 H⁺ + 2 e⁻ ⇌ [TeOF(OH)₂]⁻ + 2 H₂O", "known_error": "Against 76 potentials that were measured, or follow from measured constants, ωB97M-V's values with no outer waters were 0.47 V off on average (83% of their mean size), with a mean error of +0.43. The other methods' average misses were: PBE0-D3(BJ) 0.36, r²SCAN-D4 0.27, LC-ωPBE-D3(BJ) 0.44, CCSD(T) 0.29 (on 12). Between like-charged cases that differ only in the ion or the ligand, the 104 changes were off by 29% of their measured mean size, and 99% of the 83 of 0.2 V or more had the right sign. Within one oxidation state, the 46 changes were off by 18% of their measured mean size, and 100% of the 35 of 0.2 V or more had the right sign. The check of ωB97M-V, whose marks were 0.3 V, 50% and 85%, was missed. For the 6 with this case's charges, the mean error was +0.29, with a standard deviation of 0.45. Too few have this ion or this ligand to give an error for those.", "standard potential against the hydrogen electrode, in V": {"ωB97M-V": 1.05, "PBE0-D3(BJ)": 1.06, "r²SCAN-D4": 0.91, "LC-ωPBE-D3(BJ)": 1.01, "CCSD(T)": 1.04}, "agreement": "The 5 methods agree in sign, and span 0.15, or 14% of ωB97M-V's value. They share the structures and the model of the water, whose errors aren't in that spread.", "in_another_continuum": {"ωB97M-V in C-PCM": 0.99}}], "change_per_unit_of_pH_V": -0.059, "free_energy's_parts_kJ_per_mol, with H₂ as the reductant": {"ωB97M-V energy in a vacuum": -123.4, "ωB97M-V SMD solvation": -67.6, "B3LYP-D4 nuclear motion, with spin and symmetry": -12.2, "total with no outer waters": -203.3, "ωB97M-V change to the model with outer waters": 7.5, "total with 12 outer waters": -195.8}, "species": [{"species": "[TeOF(OH)₄]⁻", "spin": "singlet", "coordination_number": 6, "shape": "octahedral", "opposite_each_other": ["F and OH", "O and OH", "OH and OH"], "bonds_to_the_centre": [{"donor": "F", "B3LYP-D4_lengths_Å": [2.004], "ωB97M-V_bond_orders": [0.4]}, {"donor": "O", "B3LYP-D4_lengths_Å": [1.855], "ωB97M-V_bond_orders": [0.94]}, {"donor": "OH", "B3LYP-D4_lengths_Å": [1.975, 1.987, 1.991, 1.997], "ωB97M-V_bond_orders": [0.6, 0.58, 0.56, 0.57]}], "ωB97M-V_charges_e": {"Te": 2.82, "F": -0.66, "OH, on average": -0.5, "O": -1.14}, "most_positive_proton": {"on": "O", "ωB97M-V_charge_e": 0.411, "B3LYP-D4_bond_length_Å": 0.974}, "ωB97M-V_levels_eV": {"highest filled": -10.481, "lowest empty": -0.118}, "ωB97M-V_dipole_D": 3.26, "ωB97M-V_SMD_solvation_energy_kJ_per_mol": -300.4, "CCSD_T1_diagnostic": 0.0157, "B3LYP-D4_zero_point_energy_kJ_per_mol": 152.3, "symmetry_number": 1, "searched": {"relaxations by the learned potential": 264, "constitutions ranked by DFT": 10, "forms that DFT began to relax": 8}, "B3LYP-D4_harmonic_wavenumbers_cm⁻¹": "159 181 186 194 201 220 256 264 270 278 281 304 310 452 522 540 552 572 731 983 986 1010 1051 3736 3737 3742 3747", "B3LYP-D4_atoms_Å": "Te 0.000 0.000 0.000; F 0.366 1.338 1.447; O 0.370 -1.410 1.351; O 1.964 -0.094 -0.191; O -0.058 -1.332 -1.479; O 0.136 1.522 -1.286; O -1.831 0.105 0.277; H -0.757 1.886 -1.421; H 2.248 0.590 -0.823; H -0.993 -1.525 -1.671; H -0.481 -1.657 1.756", "its_clusters_with_outer_waters": [{"hydrogen_bonds_given_to_the_outer_waters": 4, "hydrogen_bonds_taken_from_them": 7, "ωB97M-V_charge_on_them_e": -0.19, "B3LYP-D4_bonds_to_the_centre_Å": {"F": [1.99], "O": [1.885], "OH": [1.945, 1.974, 1.977, 2.002]}, "ωB97M-V_chemical_potential_less_that_with_no_outer_waters_kJ_per_mol": 1.5}], "the_first_cluster's_B3LYP-D4_atoms_Å": "Te 0.000 0.000 0.000; F -0.213 1.784 0.857; O 0.819 -0.600 1.697; O 1.832 0.521 -0.394; O 0.356 -1.728 -0.946; O -0.552 0.859 -1.689; O -1.741 -0.495 0.526; H -1.526 0.739 -1.884; H 2.019 0.633 -1.376; H -0.488 -2.242 -0.978; H 0.101 -0.934 2.302; O 1.913 -3.843 -0.217; H 2.436 -4.164 -0.967; H 1.463 -3.024 -0.537; O 0.614 2.824 -3.177; H 0.116 2.186 -2.612; H 0.102 2.887 -3.997; O -2.176 -2.870 -0.605; H -2.198 -1.980 -0.157; H -2.770 -2.810 -1.368; O -3.858 1.075 0.229; H -3.053 0.515 0.421; H -4.609 0.568 0.569; O 2.883 -2.412 1.982; H 2.206 -1.706 1.867; H 2.709 -3.005 1.220; O 1.718 -3.849 4.091; H 2.152 -3.345 3.364; H 0.807 -4.010 3.763; O -3.146 0.739 -2.378; H -3.568 0.853 -1.489; H -3.413 -0.145 -2.674; O -1.372 -1.488 3.061; H -1.735 -1.224 2.183; H -1.289 -2.469 3.037; O 1.321 -1.595 -3.539; H 0.561 -1.531 -4.137; H 0.928 -1.650 -2.636; O 2.534 0.816 -2.953; H 1.937 1.552 -3.217; H 2.116 -0.003 -3.311; O -0.883 -4.212 3.047; H -0.793 -4.525 2.105; H -1.499 -4.827 3.472; O -0.600 -4.919 0.456; H 0.311 -4.653 0.201; H -1.180 -4.254 0.024"}, {"species": "[TeOF(OH)₂]⁻", "spin": "singlet", "coordination_number": 4, "shape": "seesaw", "opposite_each_other": ["F and OH"], "bonds_to_the_centre": [{"donor": "F", "B3LYP-D4_lengths_Å": [2.138], "ωB97M-V_bond_orders": [0.33]}, {"donor": "O", "B3LYP-D4_lengths_Å": [1.851], "ωB97M-V_bond_orders": [1.09]}, {"donor": "OH", "B3LYP-D4_lengths_Å": [2.011, 2.08], "ωB97M-V_bond_orders": [0.66, 0.55]}], "ωB97M-V_charges_e": {"Te": 2.04, "F": -0.76, "OH, on average": -0.56, "O": -1.16}, "most_positive_proton": {"on": "O", "ωB97M-V_charge_e": 0.397, "B3LYP-D4_bond_length_Å": 0.974}, "ωB97M-V_levels_eV": {"highest filled": -9.718, "lowest empty": 0.735}, "ωB97M-V_dipole_D": 6.74, "ωB97M-V_SMD_solvation_energy_kJ_per_mol": -306.4, "CCSD_T1_diagnostic": 0.0192, "B3LYP-D4_zero_point_energy_kJ_per_mol": 77.1, "symmetry_number": 0.5, "searched": {"relaxations by the learned potential": 132, "constitutions ranked by DFT": 10, "forms that DFT began to relax": 6}, "other_forms": [{"form": "[TeF(OH)₄]⁻", "spin": "singlet", "shape": "square pyramidal", "donors": {"F": 1, "OH": 4}, "free_energy_above_it_with_no_outer_waters_kJ_per_mol": {"ωB97M-V": 26.2, "PBE0-D3(BJ)": 25.6, "r²SCAN-D4": 20.4, "LC-ωPBE-D3(BJ)": 29.5}}, {"form": "[TeO₂F]⁻", "spin": "singlet", "shape": "trigonal pyramidal", "donors": {"F": 1, "O": 2}, "free_energy_above_it_with_no_outer_waters_kJ_per_mol": {"ωB97M-V": 11.9, "PBE0-D3(BJ)": 11.2, "r²SCAN-D4": 12.4, "LC-ωPBE-D3(BJ)": 11.2}}], "B3LYP-D4_harmonic_wavenumbers_cm⁻¹": "137 159 210 238 248 282 290 333 435 523 751 833 964 3738 3747", "B3LYP-D4_atoms_Å": "Te 0.000 0.000 0.000; F -1.283 -0.270 -1.689; O -1.491 -1.038 0.862; O 0.911 0.072 1.869; O 1.070 -1.386 -0.601; H -1.274 -1.137 1.806; H 1.302 -0.793 2.087", "its_clusters_with_outer_waters": [{"hydrogen_bonds_given_to_the_outer_waters": 2, "hydrogen_bonds_taken_from_them": 7, "ωB97M-V_charge_on_them_e": -0.39, "B3LYP-D4_bonds_to_the_centre_Å": {"F": [2.158], "O": [1.872], "OH": [1.976, 2.068]}, "ωB97M-V_chemical_potential_less_that_with_no_outer_waters_kJ_per_mol": -9.1}], "the_first_cluster's_B3LYP-D4_atoms_Å": "Te 0.000 0.000 0.000; F -0.485 -1.196 -1.729; O -0.974 -1.494 0.850; O 0.307 0.884 1.844; O 1.720 -0.737 -0.042; H -1.104 -1.389 1.838; H 0.713 0.273 2.506; O 3.911 0.783 0.295; H 3.099 0.217 0.181; H 4.445 0.319 0.958; O -2.125 1.338 2.911; H -2.151 2.105 3.501; H -1.203 1.306 2.538; O -3.663 1.237 0.545; H -3.157 1.299 1.383; H -3.683 0.277 0.339; O 0.456 -4.528 0.995; H 0.419 -4.273 0.036; H 0.834 -5.420 1.003; O 2.960 -2.512 -1.699; H 2.498 -1.811 -1.175; H 3.552 -2.939 -1.043; O 1.261 -0.960 3.718; H 1.691 -1.628 3.120; H 1.896 -0.767 4.422; O -1.470 -1.331 3.497; H -1.822 -0.415 3.500; H -0.534 -1.231 3.781; O 2.249 -2.594 1.812; H 2.050 -1.901 1.122; H 1.606 -3.317 1.606; O 4.400 -3.652 0.454; H 5.209 -3.167 0.676; H 3.703 -3.277 1.048; O 0.451 -3.724 -1.621; H -0.010 -2.855 -1.662; H 1.396 -3.460 -1.718; O -3.576 -1.531 -0.049; H -2.644 -1.612 0.266; H -4.100 -2.044 0.585; O 2.325 2.789 1.492; H 2.983 2.183 1.086; H 1.560 2.192 1.653"}], "run_times": ["a search by a learned potential (OrbMol-v2, with a cheap continuum), with single points by B3LYP-D4 in C-PCM water in PySCF, 2 runs (3 to 14 atoms): 18 to 118 s each on 8 vCPUs (AMD EPYC).", "relaxation of the likeliest forms by B3LYP-D4 in C-PCM water, in PySCF, 2 runs (11 to 14 atoms): 78 to 192 s each on 8 vCPUs (Intel Xeon).", "a search by a learned potential (OrbMol-v2, with a cheap continuum), with single points and forces by B3LYP-D4 in C-PCM water in PySCF, 2 runs (13 to 14 atoms): 101 to 165 s each on 8 vCPUs (AMD EPYC, Intel Xeon).", "relaxation of the likeliest forms by B3LYP-D4 in C-PCM water, in PySCF, 2 runs (3 to 10 atoms): 17 to 189 s each on 4 vCPUs (AMD EPYC).", "vibrations by B3LYP-D4 in C-PCM water, in PySCF, 6 runs (2 to 11 atoms): 5 to 229 s each on 4 vCPUs (AMD EPYC).", "def2-TZVPD single points in PySCF, in four functionals in SMD water, and in ωB97M-V also in C-PCM and a vacuum, 10 runs (2 to 11 atoms): 5 to 174 s each on 4 vCPUs (AMD EPYC).", "a search of outer waters by a learned potential (OrbMol-v2, with a cheap continuum), 3 runs (43 to 49 atoms): 657 to 1,043 s each on 32 vCPUs (AMD EPYC).", "relaxation with outer waters by B3LYP-D4 in C-PCM water, in PySCF, 3 runs (43 to 49 atoms): 318 to 885 s each on 16 vCPUs (AMD EPYC).", "vibrations with outer waters by B3LYP-D4 in C-PCM water, in PySCF, 3 runs (43 to 47 atoms): 1,348 to 2,055 s each on 32 vCPUs (AMD EPYC, Intel Xeon).", "def2-TZVPD single points in PySCF, in three functionals in SMD water, 2 runs (43 to 47 atoms): 695 to 797 s each on 16 vCPUs (AMD EPYC, Intel Xeon).", "a search for forms with more bound waters by a learned potential (OrbMol-v2, with a cheap continuum), with single points by B3LYP-D4 in C-PCM water in PySCF (13 atoms): 50 s on 8 vCPUs (AMD EPYC).", "relaxation by B3LYP-D4 in C-PCM water, in PySCF (2 atoms): 17 s on 4 vCPUs (AMD EPYC)."]}